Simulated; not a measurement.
{"formula": "Sr5As2P6", "space_group": "C2/m", "property": "Seebeck coefficient against doping and temperature", "of": {"carriers": "holes"}, "method": {"name": "Boltzmann equation at a constant relaxation time, on HSE06's bands with spin–orbit coupling, as our own script fitted them to its levels and r²SCAN's", "program": "The DFT code and BoltzTraP2 26.3.1", "known_error": "In our only tests with gaps over 1 eV in r²SCAN, on three oxides and TiCoSb, whose gaps reach 2.2 eV, it fell short of all 14 measured coefficients, typically by a third."}, "notes": ["BoltzTraP2 interpolated the bands from 348 k-points that symmetry leaves distinct, and misses further points near the edges by about 5 meV.", "Each mass is that of one parabolic band with as many holes and the same conductivity or Seebeck coefficient.", "The values without an axis are for grains of all orientations side by side. In so low a symmetry the axes are the conductivity's principal ones, which are found anew at each doping and temperature.", "While one sign of carrier conducts, the coefficient depends on how the relaxation time changes with energy, and not on its length. The second set of values has scattering in proportion to the density of states, which in doped crystals missed measurements by more, nearly always falling short, and sometimes had the wrong sign.", "The highest power factor is sought among the dopings of 10¹⁷ to 10²¹ per cm³ that give the coefficient the carriers' own sign, and leave the Fermi level within 0.5 eV of the gap.", "Doping only moves the Fermi level in the static crystal's bands, which is crude at 10²¹ per cm³. Phonon drag and polarons are left out, and whether the crystal can be so doped or so heated isn't calculated.", "The remaining notes are on the crystal's structure and ground state.", "The gap in r²SCAN+rVV10 is typically 20 to 30% too narrow, by our tests."], "caution": "Some of these results are doubtful; see the notes after them.", "structure": {"cell": {"a": 7.299, "b": 12.474, "c": 7.862, "beta": 107.91}, "sites": [["Sr", "2a", 0, 0, 0], ["Sr", "4g", 0, 0.3209, 0], ["Sr", "4h", 0, 0.1686, 0.5], ["As", "4i", 0.2811, 0, 0.7417], ["P", "4i", 0.4426, 0, 0.3401], ["P", "8j", 0.225, 0.3533, 0.7351]], "relaxed_in": "r²SCAN+rVV10", "starting_structure": "a calculated one, made by putting other elements into a structure from the Materials Project or the Crystallography Open Database and relaxing it with the learned potential PET-OMat"}, "values": {"net_doping_per_cm3": [1e+18, 1e+19, 1e+20, 1e+21], "seebeck_coefficient_microvolt_per_K": {"300 K": [538, 342, 162, 67], "600 K": [657, 460, 269, 119], "900 K": [727, 529, 334, 157]}, "seebeck_coefficient_with_scattering_by_density_of_states_microvolt_per_K": {"300 K": [472, 277, 97, -17], "600 K": [570, 372, 179, 24], "900 K": [636, 438, 242, 68]}, "seebeck_coefficient_by_axis_microvolt_per_K": {"best conducting": {"300 K": [534, 338, 156, 68], "600 K": [652, 454, 264, 117], "900 K": [720, 522, 327, 150]}, "second": {"300 K": [538, 342, 162, 48], "600 K": [649, 451, 260, 105], "900 K": [718, 520, 325, 151]}, "third": {"300 K": [556, 361, 189, 91], "600 K": [696, 499, 308, 143], "900 K": [762, 564, 368, 184]}}, "conductivity_over_relaxation_time_1e18_per_ohm_m_s": {"300 K": [0.036, 0.36, 3.3, 18], "600 K": [0.024, 0.24, 2.2, 15], "900 K": [0.017, 0.17, 1.6, 13]}, "conductivity_over_relaxation_time_by_axis_1e18_per_ohm_m_s": {"best conducting": {"300 K": [0.063, 0.62, 5.7, 28], "600 K": [0.04, 0.39, 3.7, 24], "900 K": [0.027, 0.27, 2.6, 20]}, "second": {"300 K": [0.034, 0.33, 3.1, 16], "600 K": [0.022, 0.22, 2.0, 13], "900 K": [0.014, 0.14, 1.4, 10]}, "third": {"300 K": [0.012, 0.12, 1.2, 11], "600 K": [0.011, 0.11, 1.0, 9.1], "900 K": [0.0088, 0.087, 0.86, 7.7]}}, "undoped_seebeck_coefficient_microvolt_per_K": {"900 K": -429}, "undoped_seebeck_coefficient_with_scattering_by_density_of_states_microvolt_per_K": {"900 K": -653}, "undoped_seebeck_coefficient_by_axis_microvolt_per_K": {"best conducting": {"900 K": -485}, "second": {"900 K": -545}, "third": {"900 K": -147}}, "undoped_conductivity_over_relaxation_time_1e18_per_ohm_m_s": {"900 K": 0.00026}, "undoped_conductivity_over_relaxation_time_by_axis_1e18_per_ohm_m_s": {"best conducting": {"900 K": 0.00033}, "second": {"900 K": 0.00026}, "third": {"900 K": 0.00017}}, "undoped_carriers_of_each_sign_per_cm3": {"900 K": 4700000000000000.0}, "fermi_level_below_the_valence_band_top_eV": {"300 K": [-0.1, -0.04, 0.04, 0.16], "600 K": [-0.27, -0.15, -0.02, 0.13], "900 K": [-0.47, -0.3, -0.11, 0.09]}, "conductivity_mass_in_electron_masses": {"300 K": [0.78, 0.78, 0.85, 1.6], "600 K": [1.2, 1.2, 1.3, 1.8], "900 K": [1.7, 1.7, 1.8, 2.2]}, "seebeck_mass_in_electron_masses": {"300 K": [1.4, 1.4, 1.5, 2.3], "600 K": [1.8, 1.8, 1.8, 2.2], "900 K": [2.0, 2.0, 2.1, 2.2]}, "highest_power_factor_over_relaxation_time_1e10_W_per_m_K2_s": {"300 K": 8.8, "600 K": 23, "900 K": 31}, "doping_at_that_power_factor_per_cm3": {"300 K": 1e+20, "600 K": 6e+20, "900 K": 8e+20}, "seebeck_coefficient_at_that_power_factor_microvolt_per_K": {"300 K": 140, "600 K": 148, "900 K": 170}, "gap_of_these_bands_eV": 1.7}, "ground_state": {"method": "r²SCAN+rVV10", "program": "dft", "energy_above_hull_meV_per_atom": 12, "magnetic_order": "none"}, "notes_on_the_results": {"notes": ["The bands are r²SCAN's, corrected by a fit to HSE06's own levels at 38 k-points. Near the edges the fit misses a point that is left out of it by about 5 meV, on average.", "The bands have a gap of 1.70 eV, against a gap of 1.31 eV in r²SCAN with spin–orbit coupling.", "Within 0.3 eV of their top, the valence bands have maxima at a point near k = (0.63, 0, −0.35) (2 valleys). Here k is in the reciprocal axes of the conventional cell. Valleys with a barrier of under 15 meV between them count as one.", "The undoped values hang on the gap, and the coefficient above all on the assumption that electrons and holes have the same relaxation time. At 900 K they hold only for a perfect crystal, since a real one's defects can outnumber so few carriers. At 900 K the coefficient can be tens of μV/K off, since the sums count no state over 18 kT from the Fermi level. At 300 and 600 K the gap is too wide for the sums to give them."]}, "run_times": {"this_property": ["r²SCAN single point, 2 runs (13 atoms): 9 s (30 k-points) and 21 s (5×5×5 k-mesh) on 4 vCPUs (AMD EPYC).", "r²SCAN single point with band energies (13 atoms, 30 k-points, bands at 70 k-points): 11 s on 16 vCPUs (AMD EPYC).", "r²SCAN single point with band energies, 2 runs (13 atoms, 30 k-points): 14 s (bands at 11 k-points) and 15 s (bands at 27 k-points) on 4 vCPUs (AMD EPYC).", "r²SCAN+SOC single point with band energies, 7 runs (13 atoms, 30 k-points): from 12 s (bands at 8 k-points) to 45 s (bands at 111 k-points) on 16 vCPUs, summing to 3.2 min.", "Gaussian-process model of a hybrid's correction to the bands, 3 runs: 1 to 2 s each on 4 vCPUs (AMD EPYC), summing to 4 s.", "HSE06+SOC single point with band energies, 2 runs (13 atoms, 18 k-points, light settings): 71 s (bands at 12 k-points) and 3.0 min (bands at 18 k-points) on 16 vCPUs (AMD EPYC).", "BoltzTraP2, band interpolation and Boltzmann transport (13 atoms, 13 bands, 348 irreducible k-points): 6 s on 4 vCPUs (AMD EPYC).", "BoltzTraP2, band interpolation and search for valleys (13 atoms, 13 bands, 348 irreducible k-points): 4 s on 4 vCPUs (AMD EPYC).", "Together these used 2.1 vCPU-hours."]}}